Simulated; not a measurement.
{"formula": "Cd4ZnSe5", "space_group": "R3m", "property": "Bader charges", "method": {"name": "r²SCAN+rVV10, with Bader's analysis of the density", "program": "our DFT code", "known_error": "In our tests on over 100 crystals, our DFT code's and VASP's mean charges of an element differed by 0.01 e in the median, and by about 0.3 e at most, in perchlorates, where our DFT code's match a calculation with all the electrons."}, "notes": ["A Bader charge is not an oxidation state: in a salt it's usually smaller, and in an alloy it also counts how the atoms share the space.", "Our own script averages the atoms' charges, and gives any maximum of the density on a bond between two like atoms of a non-metal or metalloid to those atoms."], "caution": "The crystal's structure or ground state is in some doubt; see the notes after the results.", "values": {"mean_charges_e": {"Cd": 0.81, "Zn": 0.84, "Se": -0.81}, "mean_basin_volumes_Å3": {"Cd": 21.8, "Zn": 15.8, "Se": 33.7}}, "structure": {"cell": {"a": 4.24, "c": 52.34}, "sites": [["Cd", "3a", 0, 0, 0], ["Cd", "3a", 0, 0, 0.1965], ["Cd", "3a", 0, 0, 0.4018], ["Cd", "3a", 0, 0, 0.5983], ["Zn", "3a", 0, 0, 0.7986], ["Se", "3a", 0, 0, 0.0503], ["Se", "3a", 0, 0, 0.2468], ["Se", "3a", 0, 0, 0.4523], ["Se", "3a", 0, 0, 0.6485], ["Se", "3a", 0, 0, 0.8452]], "relaxed_in": "r²SCAN+rVV10", "starting_structure": "a calculated one from the Alexandria database"}, "ground_state": {"method": "r²SCAN+rVV10", "program": "our DFT code", "energy_above_hull_meV_per_atom": 18, "magnetic_order": "none"}, "notes_on_the_results": {"notes": ["The remaining notes are on the crystal's structure and ground state.", "At its size, the gap in r²SCAN+rVV10 is typically 20 to 40% too narrow, by our tests, and can be under half the real one."]}, "run_times": {"this_property": ["Our DFT code, r²SCAN+rVV10 single point with Bader charges (10 atoms, 169 k-points): 43 s on 4 vCPUs (Intel Xeon)."]}}